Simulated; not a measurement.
{"step": "SiCl3N(C(CH3)(NCH(CH3)2))(CH(CH3)2)* → iPr-amd* + SiCl3*", "abbreviations": {"iPr-amd": "N,N'-diisopropylacetamidinate, C8H17N2"}, "face": "NiSi₂(111)", "about": "Part of a network of reactions for the thermal atomic layer deposition of NiSi2 on itself. The slab was cut from the crystal at rev-vdW-DF2's lattice (a = 5.437 Å), and is 10.9 Å thick, with its lowest 50% of atoms held and Si outermost. In rev-vdW-DF2 it had the lowest surface energy of 18 endings of 9 low-index faces that aren't polar, each in its smallest cell, at chemical potentials midway between those of the film's equilibria with its two neighbouring solids. In rev-vdW-DF2's tests of this slab with Cl, CO and an adatom, a finer k-mesh than the energies' moved an energy of adsorption by up to 0.02 eV (2.5%), a wider cell (where the site was the same) by 0.009 eV (1.1%), and more held layers by 0.01 eV (1.2%), where the percentages are of those energies' mean size.", "method": "Plane-wave PAW DFT in our DFT code. rev-vdW-DF2 made the structures and vibrations, from starts that learned potentials proposed, and r²SCAN+rVV10, optB88-vdW and RPBE are single points on those structures. optB88-vdW is close kin to rev-vdW-DF2, so their agreement shows little, and RPBE has no dispersion, so it binds large fragments too weakly. A star marks what is adsorbed. Each fragment is alone in its cell on a clean face, where a film that grows is crowded and rough. Energies are electronic, with no zero-point energy unless they say so. The slab is Ni48Si96, with its lowest 72 atoms held, in a cell of 1.54 nm² by 30 Å, with a dipole correction. Its k-mesh is 2×2 shifted for structures and 2×2 shifted for energies, which are extrapolated from a Gaussian smearing of 0.2 eV. Each energy had a search for lower electronic states. rev-vdW-DF2's also tested for a magnet, and the other methods have spin only where it found one. Wavenumbers are with the slab held still, so by the reduced mass the stretch of a bond to one of its atoms is too low, by up to about half where that atom is much the lighter. Reactants and products are each at their lowest found, and apart, from runs that aren't among those timed here. For a metal complex that any cycle doses, a whole silane, H2, O2, O3 and N2O, that is only among the forms in which it lands from the gas. Free molecules and solids were relaxed in rev-vdW-DF2 too, in cells and meshes of their own, and each method has one cutoff for them and the slab. Atoms count as bonded within 1.22 times the sum of their covalent radii plus 0.1 Å, and hollows of different stacking aren't told apart.", "search": "The learned potential PET-MAD began 18 scans and 40 guesses with the bonds half made, and refined the lowest, which it also tried at 24 other places. Another learned potential climbed from 32 copies of the lowest tops. DFT tried 1 of the lowest paths, and a lower one may exist. Moves between sites and conformers are taken to be faster than the step. One calculator jumped between all these structures, which is the likely cause of any warning on its trajectory's energy.", "known_errors": ["Against 15 barriers of small molecules on Ru, Rh, Ir and NiAl, derived from measurements (three are those of functionals that match molecular beams, one of them RPBE), the mean absolute error was 0.41 eV (46% of the mean size) in rev-vdW-DF2, 0.50 (55%) in r²SCAN+rVV10, 0.35 (39%) in optB88-vdW and 0.16 (18%) in RPBE. On average rev-vdW-DF2 put the 7 from the gas 0.56 eV (77%) too low, the 5 splittings on the surface 0.29 eV (31%) too low and the 3 recombinations 0.28 eV (22%) too high. In rev-vdW-DF2, 29 differences between them of over 0.2 eV (0.87 on average) were 58% off, and 86% had the right sign. So rev-vdW-DF2 missed our pass mark (0.2 eV and 25%, with differences under 50% off and 85% right in sign). RPBE met it. Trends between faces are barely tested. No measured case had a halogen, a precursor or a large ligand, or was on Mo or a silicide.", "A random 162 steps were searched again on PET-MAD alone, about three times as hard and from another seed. In rev-vdW-DF2 its top was over 0.1 eV lower (about 14% of a typical barrier) in 24, and that much higher in 11. Only 10 of the lower ones were converged saddles that lead to the products, and those were at most 0.5 eV lower.", "As a test of the program alone, VASP made r²SCAN+rVV10 single points on the same structures for 1099 steps of smaller fragments without spin. Its barriers differed from our DFT code's by a mean 0.004 eV (0.6% of their mean size), and by at most 0.03."], "outcome": "The top is a saddle that was converged on DFT's forces, with a negative curvature along its mode. DFT relaxations from its two sides gave the structures before and after it. Those could stop at 0.05 eV/Å, so either may be a shelf and no true minimum. The saddle's mode hardly changes the reacting N–Si distance, so it's mainly another motion, such as a turn, a slide or an approach to the slab.", "in_rev-vdW-DF2": {"apart": {"SiCl3N(C(CH3)(NCH(CH3)2))(CH(CH3)2)*": "no bond to the slab", "iPr-amd*": "N to 1 Si (×2)", "SiCl3*": "Si to 1 Si"}, "along_the_path": {"before": {"eV_against_the_top_on_the_structures_mesh": -0.35, "parting_N17–Si28_Å": 1.79, "bonded": "N to 1 Si"}, "top": {"eV_against_the_top_on_the_structures_mesh": 0.0, "parting_N17–Si28_Å": 1.85, "bonded": "N to 1 Si"}, "after": {"eV_against_the_top_on_the_structures_mesh": -1.24, "parting_N17–Si28_Å": 4.81, "bonded": "N to 1 Si; Si to 1 Si"}}, "at_the_top": {"bonds_to_the_slab_Å": {"N6–Si(s)": [1.92]}, "own_bonds_Å": {"C1–C5": 1.5, "C5–N6": 1.37, "N6–C7": 1.51, "C7–C9": 1.53, "C7–C13": 1.53, "C5–N17": 1.35, "N17–C18": 1.53, "C18–C20": 1.53, "C18–C24": 1.52, "N17–Si28": 1.85, "Si28–Cl29": 2.06, "Si28–Cl30": 2.06, "Si28–Cl31": 2.1}, "bader_charge_e": -0.3, "bader_charges_e": {"C1": 0.01, "C5": 0.93, "C7": 0.3, "C9": 0.01, "C13": 0.02, "N17": -1.36, "C18": 0.27, "C20": 0.03, "C24": 0.01, "Si28": 2.75, "Cl29": -0.73, "Cl30": -0.73, "Cl31": -0.73}, "work_function_eV": {"clean": 4.74, "with_it": 3.95}, "largest_move_of_a_slab_atom_Å": 0.24}}, "notes": ["SiCl3N(C(CH3)(NCH(CH3)2))(CH(CH3)2)* is taken as it lands from the gas, with no full bond from its Si to the slab. A form with one may be much lower, and may be the one in which it lands on another face.", "Whatever has over nine atoms other than H is in a wider cell than the rest. Each energy is taken against its own cell's clean slab.", "In RPBE the reactant lies above the free molecule at this structure, so that method's rates here mean little."], "run_times": ["a search for a fragment's poses with the learned potential PET-MAD (175 atoms): 1,316 s on 16 vCPUs (AMD EPYC).", "a search for a step's saddles with the learned potential PET-MAD (175 atoms): 4,455 s on 16 vCPUs (AMD EPYC).", "rev-vdW-DF2 search for a saddle and its ends in our DFT code, with the learned potential PET-MAD choosing the steps (175 atoms): 4,572 s on 16 vCPUs (Intel Xeon).", "rev-vdW-DF2 relaxation of a slab in our DFT code (144 atoms): 56 s on 16 vCPUs (AMD EPYC).", "rev-vdW-DF2 single point on a slab in our DFT code, with a search for lower electronic states, 3 runs (144 to 175 atoms): 43 to 505 s each on 16 vCPUs (AMD EPYC).", "r²SCAN+rVV10 single point on a slab in our DFT code, with a search for lower electronic states, 2 runs (144 to 175 atoms): 229 to 253 s each on 16 vCPUs (AMD EPYC).", "optB88-vdW single point on a slab in our DFT code, with a search for lower electronic states, 2 runs (144 to 175 atoms): 49 to 219 s each on 16 vCPUs (AMD EPYC, Intel Xeon).", "RPBE single point on a slab in our DFT code, with a search for lower electronic states, 2 runs (144 to 175 atoms): 35 to 49 s each on 16 vCPUs (AMD EPYC).", "searches for saddles and their ends with a learned potential, and not DFT (175 atoms): 27 s on one shared H100.", "rev-vdW-DF2 force constants of an adsorbate by finite differences in our DFT code, 6 runs (175 atoms): 1,257 to 2,828 s each on 16 vCPUs (AMD EPYC, Intel Xeon)."]}